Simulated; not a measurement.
{"formula": "Tb3ONSe2", "space_group": "C2/m", "property": "point defect", "of": {"defect": "C on N's site"}, "method": {"name": "HSE06 supercell at one k-point, with the atoms held where r²SCAN left them after a search in PBEsol, and corrected for its size", "program": "VASP 6.6.1, with our DFT code for the band gap and the permittivities, and pydefect 0.10.1 for the correction"}, "notes": ["Charges from +3 to −1 were calculated, in a supercell of 56 atoms whose images lie 9.7 Å apart. There, at one mean-value k-point, away from Γ, VASP relaxed 21 defect structures with PBEsol, and then, with r²SCAN, the best at each charge that the defect held. A relaxation stops, often at its first step in the second functional, once it is predicted to gain under 4 meV more in the first or 8 meV in the second, and that gain is counted. One that runs out of steps may have up to 50 meV left. The size correction (after Kumagai and Oba) uses a static permittivity of 13.0 to 16.6 by axis.", "A real Tb ion may take a hole itself, and turn tetravalent, so a state or level that has holes on other atoms may not be real.", "Each charge's spin was chosen at a k-point that splits degenerate levels, and in PBEsol unless another came close there, so a higher one may be the true one. Only the nearest neighbours are listed, so longer bonds may be left out.", "The remaining notes are on the crystal's structure and ground state.", "Tb is calculated as trivalent, with its 4f electrons held in the core, so their moment and levels are left out. Its PAW file is pslibrary's, regenerated with an added f projector that was set by agreement with VASP.", "Tb's filled 4f level can really lie above the anions' bands, and narrow the gap greatly.", "The gap in r²SCAN is usually too narrow, unless a real 4f level lies inside it."], "caution": "Some of these results are doubtful; see the notes after them.", "values": {"host_band_gap_eV": 2.94, "stable_charges": [3, 2, 1, 0, -1], "transition_levels": [{"charges": "+3/+2", "above_valence_band_eV": 0.53, "below_conduction_band_eV": 2.41}, {"charges": "+2/+1", "above_valence_band_eV": 0.56, "below_conduction_band_eV": 2.38}, {"charges": "+1/0", "above_valence_band_eV": 0.86, "below_conduction_band_eV": 2.07}, {"charges": "0/-1", "above_valence_band_eV": 1.54, "below_conduction_band_eV": 1.39}]}, "structure": {"cell": {"a": 15.548, "b": 3.914, "c": 9.753, "beta": 98.17}, "sites": [["Tb", "4i", 0.0476, 0, 0.2586], ["Tb", "4i", 0.1943, 0, 0.675], ["Tb", "4i", 0.3926, 0, 0.0555], ["O", "4i", 0.4627, 0, 0.8623], ["N", "4i", 0.0952, 0, 0.811], ["Se", "4i", 0.2141, 0, 0.1497], ["Se", "4i", 0.3702, 0, 0.5289]], "relaxed_in": "r²SCAN", "starting_structure": "a calculated one from the Materials Project"}, "ground_state": {"method": "r²SCAN", "program": "our DFT code", "energy_above_hull_meV_per_atom": 2, "magnetic_order_without_4f_moments": "none"}, "notes_on_the_results": {"notes": ["VASP then ran HSE06 on six of the defect's structures and on the perfect cell, with the atoms held. Those are the states that were stable in r²SCAN or might become so, and the hybrid hasn't tested any other charge. The valence-band top is the perfect cell's highest level, moved by r²SCAN's step from its k-point to the true top, and the gap of 2.9 eV is HSE06's by our DFT code. The 4f electrons of Tb are held in the core, so any band edge, level or trapping that they would bring is left out.", "As the Fermi level rises through the gap, the defect's charge goes from +3 to +2, then +1, then 0, then −1. (+3/+2) lies 0.53 eV above the valence-band top and 2.41 eV below the conduction-band bottom. (+2/+1) lies 0.56 eV above the valence-band top and 2.38 eV below the conduction-band bottom. (+1/0) lies 0.86 eV above the valence-band top and 2.07 eV below the conduction-band bottom. (0/−1) lies 1.54 eV above the valence-band top and 1.39 eV below the conduction-band bottom.", "Counting from the valence-band top, the study from r²SCAN's energies, in the same gap, has (+3/+2) at 0.32 eV; (+2/+1) at 0.35 eV; (+1/0) at 0.83 eV; (0/−1) at 1.56 eV.", "At a charge of −1, it has 4 Tb at 2.19 to 2.33 Å, where N had 4 Tb at 2.17 to 2.34 Å. At a charge of 0, with one unpaired electron and 78% of the atoms' spin on one C and one Tb, it has 4 Tb at 2.27 to 2.42 Å, where N had 4 Tb at 2.17 to 2.34 Å. At a charge of +1, with two unpaired electrons and 57% of the atoms' spin on one C, it has 4 Tb at 2.41 to 2.51 Å, where N had 4 Tb at 2.17 to 2.34 Å. At a charge of +2, with one unpaired electron and 65% of the atoms' spin on one C, it has 1 Se at 2.05 Å and 2 Tb at 2.40 to 2.46 Å, where N had 4 Tb at 2.17 to 2.34 Å (of which 2 Tb are now 2.81 to 2.86 Å away), and lies 0.8 Å off the site. At a charge of +3, it has 2 Se at 2.09 Å and 1 Tb at 2.30 Å, where N had 4 Tb at 2.17 to 2.34 Å (of which 3 Tb are now 2.79 to 3.87 Å away), and lies 1.4 Å off the site, and one Tb atom has moved 0.9 Å away from the defect's site.", "In r²SCAN another spin lay about as low at a charge of +2. The hybrid wasn't run with that spin, so such a charge may be more stable than it seems here.", "The charge +2 is stable by only 0.02 eV, which is within this method's error, so it may not be stable at all. HSE06 often makes so wide a gap too narrow, by a few tenths of an eV or, in the widest, by over 2 eV, so levels may lie further from one edge or both than is given, and one just inside the true gap may be missed."], "on_the_method": {"known_error": "Only two deep acceptors' levels were checked, which were 0.06 and 0.13 eV deeper than measured."}}, "run_times": {"this_property": ["Our DFT code, r²SCAN single point (14 atoms, 36 k-points): 11 s on 4 vCPUs (AMD EPYC).", "Our DFT code, HSE06 single point with band energies (14 atoms, 36 k-points, bands at 2 k-points): 2.6 min on 16 vCPUs (AMD EPYC).", "Our DFT code, r²SCAN single point with band energies (14 atoms, 81 k-points, bands at 4 k-points): 24 s on 4 vCPUs (AMD EPYC).", "Our DFT code, r²SCAN DFPT Γ-point phonons, permittivity and Born charges with their ground state (14 atoms, 60 k-points, 768-point k-mesh for the field's response in a reduced basis): 24 min on 16 vCPUs (AMD EPYC).", "pydefect, finite-size charge corrections, 34 runs: 2 to 4 s each on 4 vCPUs, summing to 84 s.", "Its runs, timed or not, include those on the perfect crystal, and the semilocal search for the defect's structures."]}}